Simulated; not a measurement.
{"material": "amorphous SiO₂/largely crystalline HfO₂ with an oxide layer of 50% B and 50% Sc, at 10.9×10¹⁴ cations/cm²", "family": "thinner and thicker dipole layers between amorphous silica and largely crystalline hafnia", "design": {"dopant": "Sc", "codopant": "B", "share": 50, "cations": 12}, "added_cations_1e14_per_cm2": {"B": 5.44, "Sc": 5.44}, "method": "Learned potentials made this structure. NEP89 quenched the two films, and PET-MAD relaxed them, and then, with every mass set to 25 u, melted the middle of the stack at 5000 K, held it at 3200 K for 4.5 ps, cooled it to 1400 K in 9 ps and then to 100 K, and relaxed it. r²SCAN at 500 eV (PAW, Γ point, dipole correction) then relaxed it for up to 12 steps, towards 0.12 eV/Å. Atoms tagged 0 stayed where the potentials put them, and those tagged 2 moved as one body. The undoped stacks' and crystalline oxides' values were calculated beforehand in the DFT code, with the same PAW files. A threshold shift is the vacuum step of a blank, which is the same stack with a layer of HfO₂, less this stack's. The blank's layer has as many cations as this one. What HSE06 adds to the blank is taken from a blank with eight. No cell was tested for whether bonds still join the silica to the hafnia.", "check_against_measurements": "At this dose the method failed its check. With La, Al and Y, mean shifts from the blank were 0.37 V off, where predicting no shift gives 0.29, though the three came out in the measured order. From the stack with no layer, which wasn't the check's zero, they were 0.20 V off. The measured values were interpolated or scaled from other doses, and the other elements and quantities are unchecked at this one. No measured shift was compared for B. Measured with Sc alone, in other stacks: −0.05 V for a whole film of its oxide, with fixed charge taken out (Adachi et al., ECS Transactions 11(4), 157, 2007).", "limits": "There is no silicon channel, gate metal or fixed charge, and the layer was put at the interface by hand. The potentials have no explicit long-range electrostatics. PET-MAD's energies favour large dipoles more than r²SCAN's do, so it probably exaggerates differences between layers. The slab's free faces can set its gap. The melt's height is fixed by an assumed volume for each oxide, which the added thickness mostly repeats.", "note": "This is one small glass. Its step scatters from glass to glass by 0.6 to 1.2 V, depending on the layer, so only the mean of many is a prediction. A state's shares are as the DFT code divides it among the atoms, and another division would give other shares.", "zero_of_the_shifts": "The blank only adds HfO₂ to HfO₂, which should shift nothing, yet its vacuum step lies 0.41 ± 0.05 V from that of the stack with no layer, for an unknown cause. So the zero of these shifts is unsure by about that much, and those from the blank were mostly more negative than the measured ones. This layer's mean shift is negative from the blank and positive from the stack with no layer, so the calculation doesn't show which way it moves a threshold.", "threshold_shift_of_all_cells_V": {"mean": -0.246, "standard_error": 0.081, "cells": 127, "mean_from_the_stack_with_no_layer": 0.161}, "r2SCAN": {"vacuum_step_hafnia_less_silica_eV": -2.441, "slab_gap_eV": 3.589, "highest_filled_state_shares": {"Si": 0.02, "O": 0.94, "Hf": 0.0, "Sc": 0.03, "B": 0.02}, "lowest_empty_state_shares": {"Si": 0.0, "O": 0.39, "Hf": 0.59, "Sc": 0.01, "B": 0.0}, "threshold_shift_V": 0.837, "largest_force_left_eV_per_angstrom": 0.155, "dopants": {"B": {"effective_coordination_number": 3.1, "oxygen_bond_angstrom": 1.395, "share_of_its_oxygens_on_Si": 0.33, "share_of_its_oxygens_on_Hf": 0.5}, "Sc": {"effective_coordination_number": 5.11, "oxygen_bond_angstrom": 2.094, "share_of_its_oxygens_on_Si": 0.34, "share_of_its_oxygens_on_Hf": 0.66}}, "Si_O_Si_bridges": 41, "oxygens_on_one_Si": 14, "O_O_bonds": 0}, "structure_from_the_learned_potentials": {"cell_angstrom": [10.5, 10.5, 30.0], "elements": "Si Si Si O Si O Si O O O O Si Si Si Si O O Si O Si Si O O Si O Si O O Si O O Si O Si O Si Si O Si Si Si O O O O O O O O Si O O O O Si O O O O O O O O O O O O O O O O O O Hf Hf O O O O O O O O O Hf O O O O O O O O Hf O O O Hf O Hf O O Hf O Hf Hf Hf O O O Hf O O Hf Hf O O Hf O O Hf Hf O O O Hf Hf O O Hf Hf O Hf O O O O Hf Hf O O Hf O O O O O O Sc O O Sc O Sc Sc B O O O B O O O B Sc B O O B O B Sc O O", "tags": "101111000111011101011101101001101000010001110000010101001001000001010111211112112111222122212111221211221122222222112222112121111211212112121221111111111111111111111111111111", "positions_angstrom": [[9.416, 1.787, 15.467], [4.583, 10.281, 6.282], [4.527, 6.338, 10.652], [0.405, 9.251, 9.665], [9.627, 8.188, 12.206], [8.254, 4.045, 10.265], [7.96, 3.932, 8.668], [3.571, 0.845, 5.524], [2.392, 4.998, 7.786], [2.719, 1.437, 12.511], [5.726, 6.969, 9.76], [6.682, 0.805, 16.036], [2.43, 1.911, 6.041], [4.058, 0.921, 11.732], [4.347, 3.245, 10.467], [3.503, 0.589, 10.182], [4.439, 0.126, 7.885], [1.744, 2.258, 11.519], [9.932, 1.533, 7.54], [9.765, 3.179, 12.948], [10.32, 0.003, 10.544], [2.396, 7.362, 14.629], [4.771, 2.489, 9.063], [1.34, 8.38, 13.837], [4.811, 4.742, 10.699], [3.667, 1.329, 8.687], [3.123, 6.519, 9.891], [2.744, 3.464, 5.613], [8.448, 7.494, 6.839], [7.193, 5.689, 11.706], [4.863, 10.29, 12.549], [3.612, 7.319, 6.569], [0.751, 3.2, 12.352], [7.721, 10.218, 6.101], [0.664, 5.128, 5.92], [2.115, 6.365, 8.618], [6.062, 6.389, 8.308], [9.872, 9.804, 11.952], [2.249, 4.91, 6.161], [8.604, 1.15, 8.394], [9.87, 1.815, 5.937], [2.69, 3.188, 10.557], [9.248, 7.544, 10.764], [0.484, 7.507, 12.745], [9.361, 3.34, 5.599], [0.924, 1.578, 5.472], [7.606, 2.42, 8.209], [9.434, 7.773, 8.117], [8.337, 8.736, 5.799], [10.221, 7.777, 9.479], [4.711, 6.505, 7.448], [4.986, 2.266, 11.597], [7.852, 10.403, 7.713], [1.764, 5.05, 17.586], [9.651, 4.77, 6.343], [9.295, 4.494, 7.916], [0.696, 6.506, 9.341], [6.132, 10.405, 5.755], [3.072, 6.178, 5.513], [9.898, 3.058, 14.584], [4.128, 8.732, 5.983], [7.008, 7.414, 7.533], [8.808, 6.131, 6.009], [6.715, 4.896, 8.297], [2.352, 7.602, 7.579], [8.48, 8.003, 13.329], [8.712, 0.802, 5.357], [0.311, 9.085, 14.85], [2.51, 1.845, 7.668], [9.002, 0.667, 9.864], [5.296, 8.488, 17.242], [0.858, 1.21, 10.661], [8.566, 1.61, 24.569], [5.726, 5.215, 19.306], [8.232, 10.309, 20.543], [6.305, 5.002, 17.245], [1.93, 7.504, 18.698], [8.535, 3.361, 22.615], [3.99, 1.659, 20.548], [9.251, 3.255, 18.83], [0.881, 8.596, 24.643], [6.743, 10.252, 19.124], [7.186, 8.499, 20.871], [3.765, 5.901, 16.833], [4.69, 5.098, 23.099], [8.569, 8.603, 24.579], [8.533, 10.35, 22.623], [6.005, 8.882, 13.934], [5.81, 3.352, 22.803], [3.32, 1.603, 24.581], [8.538, 6.86, 22.614], [1.81, 5.284, 20.41], [0.565, 6.855, 22.814], [2.961, 3.558, 20.44], [4.413, 4.96, 20.965], [7.162, 5.13, 20.733], [3.321, 8.594, 24.569], [7.279, 6.852, 24.195], [9.649, 8.624, 21.027], [9.946, 5.107, 23.1], [9.086, 0.57, 14.388], [7.849, 2.152, 15.961], [7.274, 3.356, 24.195], [3.286, 6.832, 22.621], [8.404, 6.837, 20.514], [3.044, 10.227, 20.483], [9.946, 8.602, 23.112], [3.28, 10.355, 22.624], [3.281, 3.343, 22.615], [3.319, 5.09, 24.575], [9.946, 1.604, 23.107], [0.879, 1.604, 24.638], [0.876, 5.104, 24.633], [7.277, 10.354, 24.203], [6.137, 6.78, 16.408], [9.668, 4.933, 20.901], [0.558, 3.354, 22.817], [2.03, 10.35, 24.213], [6.13, 8.6, 24.627], [0.559, 10.351, 22.829], [8.143, 3.252, 20.598], [2.049, 7.115, 16.662], [6.125, 5.103, 24.624], [3.825, 4.173, 18.576], [8.566, 5.111, 24.566], [0.192, 4.906, 19.049], [5.795, 8.51, 19.406], [5.773, 6.367, 14.611], [4.436, 8.706, 20.981], [2.029, 6.846, 24.206], [2.92, 6.97, 20.468], [4.499, 6.853, 19.251], [4.689, 1.604, 23.105], [6.997, 6.9, 18.881], [6.127, 1.609, 24.628], [9.485, 10.2, 18.94], [9.914, 6.821, 19.187], [4.697, 8.598, 23.102], [0.028, 1.448, 18.838], [5.805, 10.353, 22.819], [1.858, 8.641, 20.936], [2.03, 3.35, 24.204], [5.811, 6.848, 22.804], [7.634, 10.027, 16.288], [6.636, 3.295, 19.063], [7.297, 0.15, 12.808], [9.006, 4.505, 12.493], [5.873, 0.689, 14.648], [0.412, 8.704, 19.448], [5.77, 1.421, 17.206], [4.652, 7.098, 12.078], [4.035, 8.422, 13.481], [2.382, 9.3, 13.036], [6.641, 7.045, 12.985], [7.767, 3.685, 17.352], [9.335, 6.384, 16.63], [10.277, 1.54, 16.793], [0.025, 7.012, 16.475], [4.124, 9.862, 18.706], [4.074, 9.141, 17.48], [3.009, 8.931, 16.728], [9.651, 1.581, 20.849], [9.256, 5.136, 17.209], [6.089, 10.28, 13.53], [8.886, 8.937, 15.187], [8.388, 0.84, 13.15], [1.515, 0.169, 19.303], [8.187, 7.067, 16.174], [3.15, 4.966, 17.639], [1.301, 2.989, 19.45], [8.113, 4.766, 11.452], [5.71, 1.426, 19.165], [7.063, 1.548, 20.826], [8.869, 1.908, 12.451]]}, "structure_after_r2SCAN": {"cell_angstrom": [10.5, 10.5, 30.0], "elements": "Si Si Si O Si O Si O O O O Si Si Si Si O O Si O Si Si O O Si O Si O O Si O O Si O Si O Si Si O Si Si Si O O O O O O O O Si O O O O Si O O O O O O O O O O O O O O O O O O Hf Hf O O O O O O O O O Hf O O O O O O O O Hf O O O Hf O Hf O O Hf O Hf Hf Hf O O O Hf O O Hf Hf O O Hf O O Hf Hf O O O Hf Hf O O Hf Hf O Hf O O O O Hf Hf O O Hf O O O O O O Sc O O Sc O Sc Sc B O O O B O O O B Sc B O O B O B Sc O O", "tags": "101111000111011101011101101001101000010001110000010101001001000001010111211112112111222122212111221211221122222222112222112121111211212112121221111111111111111111111111111111", "positions_angstrom": [[9.226, 1.554, 15.437], [4.583, 10.281, 6.282], [4.52, 6.28, 10.628], [0.346, 9.19, 9.751], [9.464, 8.096, 12.185], [8.226, 4.035, 10.277], [7.96, 3.932, 8.668], [3.571, 0.845, 5.524], [2.392, 4.998, 7.786], [2.709, 1.326, 12.532], [5.744, 6.914, 9.783], [6.522, 0.593, 15.962], [2.43, 1.911, 6.041], [4.034, 0.834, 11.717], [4.316, 3.185, 10.491], [3.475, 0.567, 10.163], [4.439, 0.126, 7.885], [1.716, 2.166, 11.571], [9.932, 1.533, 7.54], [9.706, 2.977, 12.985], [10.231, -0.054, 10.59], [2.132, 7.036, 14.637], [4.771, 2.489, 9.063], [1.202, 8.176, 13.897], [4.774, 4.685, 10.717], [3.667, 1.329, 8.687], [3.124, 6.502, 9.882], [2.744, 3.464, 5.613], [8.448, 7.494, 6.839], [7.13, 5.549, 11.856], [4.787, 10.138, 12.486], [3.612, 7.319, 6.569], [0.709, 3.07, 12.432], [7.721, 10.218, 6.101], [0.664, 5.128, 5.92], [2.115, 6.365, 8.618], [6.062, 6.389, 8.308], [9.676, 9.722, 11.967], [2.249, 4.91, 6.161], [8.604, 1.15, 8.394], [9.87, 1.815, 5.937], [2.657, 3.12, 10.622], [9.147, 7.447, 10.736], [0.359, 7.483, 12.698], [9.361, 3.34, 5.599], [0.924, 1.578, 5.472], [7.606, 2.42, 8.209], [9.434, 7.773, 8.117], [8.337, 8.736, 5.799], [10.178, 7.722, 9.497], [4.711, 6.505, 7.448], [4.955, 2.188, 11.612], [7.852, 10.403, 7.713], [0.995, 4.936, 17.494], [9.651, 4.77, 6.343], [9.295, 4.494, 7.916], [0.695, 6.488, 9.354], [6.132, 10.405, 5.755], [3.072, 6.178, 5.513], [9.804, 2.819, 14.62], [4.128, 8.732, 5.983], [7.008, 7.414, 7.533], [8.808, 6.131, 6.009], [6.715, 4.896, 8.297], [2.352, 7.602, 7.579], [8.36, 7.829, 13.342], [8.712, 0.802, 5.357], [0.185, 8.587, 15.11], [2.51, 1.845, 7.668], [8.975, 0.663, 9.87], [4.612, 8.312, 17.183], [0.816, 1.103, 10.753], [7.782, 1.345, 24.513], [4.982, 4.961, 19.244], [7.522, 10.04, 20.484], [5.54, 4.686, 17.173], [1.238, 7.349, 18.617], [7.752, 3.096, 22.559], [3.268, 1.421, 20.521], [8.459, 2.92, 18.746], [0.098, 8.331, 24.587], [6.084, 9.965, 19.033], [6.449, 8.227, 20.822], [3.032, 5.799, 16.825], [3.906, 4.834, 23.043], [7.786, 8.338, 24.523], [7.749, 10.085, 22.567], [5.907, 8.719, 13.897], [5.026, 3.087, 22.747], [2.536, 1.338, 24.525], [7.755, 6.596, 22.557], [1.065, 5.06, 20.328], [-0.218, 6.59, 22.758], [2.216, 3.339, 20.361], [3.66, 4.716, 20.911], [6.408, 4.888, 20.686], [2.538, 8.329, 24.513], [6.496, 6.587, 24.139], [8.901, 8.37, 20.983], [9.162, 4.842, 23.044], [9.013, 0.278, 14.4], [7.638, 1.925, 15.801], [6.491, 3.091, 24.139], [2.503, 6.567, 22.565], [7.665, 6.566, 20.448], [2.349, 9.992, 20.439], [9.162, 8.337, 23.056], [2.497, 10.09, 22.568], [2.498, 3.078, 22.559], [2.536, 4.825, 24.519], [9.163, 1.339, 23.051], [0.095, 1.34, 24.581], [0.093, 4.839, 24.577], [6.494, 10.089, 24.147], [5.268, 6.491, 16.393], [8.902, 4.643, 20.817], [-0.226, 3.089, 22.761], [1.247, 10.085, 24.156], [5.347, 8.335, 24.571], [-0.224, 10.086, 22.773], [7.383, 2.998, 20.535], [1.265, 7.076, 16.523], [5.341, 4.838, 24.568], [3.031, 4.008, 18.502], [7.783, 4.846, 24.51], [-0.576, 4.645, 18.936], [5.09, 8.253, 19.354], [5.003, 6.424, 14.541], [3.709, 8.464, 20.914], [1.246, 6.581, 24.15], [2.177, 6.734, 20.387], [3.785, 6.624, 19.201], [3.906, 1.339, 23.049], [6.269, 6.634, 18.803], [5.344, 1.344, 24.572], [8.8, 9.958, 18.912], [9.22, 6.571, 19.182], [3.914, 8.333, 23.046], [-0.654, 1.202, 18.829], [5.021, 10.088, 22.762], [1.136, 8.393, 20.909], [1.246, 3.085, 24.148], [5.028, 6.583, 22.748], [7.399, 9.79, 16.287], [5.823, 3.051, 19.084], [7.186, 0.014, 12.821], [8.921, 4.294, 12.55], [5.654, 0.485, 14.624], [-0.298, 8.47, 19.428], [5.717, 1.372, 17.159], [4.609, 7.026, 12.053], [3.941, 8.2, 13.541], [2.275, 9.188, 13.312], [6.47, 6.851, 13.12], [6.926, 3.256, 17.286], [8.474, 6.121, 16.611], [9.962, 1.266, 16.824], [-0.9, 6.911, 16.493], [3.501, 9.754, 18.65], [3.412, 8.994, 17.44], [2.313, 8.82, 16.744], [8.896, 1.329, 20.837], [8.487, 4.885, 17.21], [5.955, 10.113, 13.472], [8.612, 8.552, 15.29], [8.344, 0.592, 13.144], [0.813, -0.061, 19.322], [7.344, 6.707, 16.025], [2.378, 4.852, 17.581], [0.544, 2.79, 19.391], [8.056, 4.642, 11.512], [5.047, 1.13, 19.095], [6.311, 1.257, 20.743], [8.846, 1.69, 12.486]]}, "run_times": ["melt and quench of 2 cells with the learned potential PET-MAD, 64 runs (174 atoms): 3,039 to 5,379 s each on 4 vCPUs (AMD EPYC).", "r²SCAN relaxation, 127 runs (174 atoms): 98 to 826 s each on 16 vCPUs (AMD EPYC, Intel Xeon).", "HSE06 single point, 4 runs (174 atoms): 584 to 919 s each on 16 vCPUs (AMD EPYC, Intel Xeon)."]}